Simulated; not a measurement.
{"formula": "ThFeAsN", "space_group": "P4/nmm", "property": "magnetic ground state among collinear orders", "method": {"name": "r²SCAN", "program": "dft", "known_error": "On insulators without a U in our tests, it told rightly whether a magnet has a net moment or is an antiferromagnet in 124 of 135, missed measured ordered moments by 0.4 μB on average, and gave an order to 9 of 22 that really have none. Its competing phases and elements may have used one too. Put on one zero, their energies agreed within 0.13 meV per atom in nine of ten, but about one magnetic run in fifty ended in another state."}, "notes": ["The moments are spins alone, and a site's is that within a sphere whose radius is about 0.4 of its atom's shortest bond.", "The values with spin–orbit coupling rest on a further run, with no atom moved and the spins started along c. All the others leave it out.", "In square sheets of Fe in tetrahedra, r²SCAN gives moments that are too large, and often a gap. Real crystals with such sheets are mostly metals, with smaller moments or, as in FeSe and LiFeAs, no magnetic order."], "caution": "Some of these results are doubtful; see the notes after them.", "values": {"magnetic_order": "antiferromagnetic", "kind_of_order_is_decided_in_this_method": true, "net_moment_μB_per_formula_unit": 0.0, "site_moments_μB": {"Fe": [2.89, -2.89]}, "with_spin_orbit": {"sizes_of_spin_moments_μB": {"Fe": 2.89}}, "without_it_on_the_same_k_points": {"sizes_of_spin_moments_μB": {"Fe": 2.89}}, "list_of_orders": [{"order": "the ground state's order (spins opposed in half of the Fe–Fe pairs at 2.85 Å, all at 4.03 Å and all at 9.04 Å)", "energy_meV_per_magnetic_atom": -291}, {"order": "spins opposed in half of the Fe–Fe pairs at 2.85 Å, all at 4.03 Å and half at 9.04 Å", "energy_meV_per_magnetic_atom": -291}, {"order": "spins opposed in half of the Fe–Fe pairs at 2.85 Å, all at 4.03 Å and none at 9.04 Å", "energy_meV_per_magnetic_atom": -290}, {"order": "spins opposed in half of the Fe–Fe pairs at 2.85 Å, half at 4.03 Å and none at 9.04 Å", "energy_meV_per_magnetic_atom": -149}, {"order": "spins opposed in all of the Fe–Fe pairs at 2.85 Å, none at 4.03 Å and none at 9.04 Å", "energy_meV_per_magnetic_atom": -61}, {"order": "parallel spins", "energy_meV_per_magnetic_atom": 0}]}, "structure": {"origin_choice": 2, "cell": {"a": 4.059, "c": 8.803}, "sites": [["Th", "2c", 0.25, 0.25, 0.3683], ["Fe", "2a", 0.75, 0.25, 0], ["As", "2c", 0.25, 0.25, 0.8445], ["N", "2b", 0.75, 0.25, 0.5]], "relaxed_in": "r²SCAN", "starting_structure": "a calculated one from the Open Quantum Materials Database"}, "ground_state": {"method": "r²SCAN", "program": "dft", "energy_above_hull_meV_per_atom": 0}, "notes_on_the_results": {"notes": ["By their coarse meshes of k-points, the list's energies can be several meV off.", "Spins are opposed in half of the Fe–Fe pairs at 2.87 Å and in all at 4.06 Å. The spins form alternating (111) layers, 2.7 Å apart.", "This is the lowest state found from 11 collinear starts. The list's distances and energies, per Fe, are from rougher runs with fewer k-points, on the structure relaxed from parallel spins. With the two compared states relaxed and with the full k-points, this state lies 326 meV per Fe below parallel spins. The list leaves out further states, from −148 up. In the list, the states at −149, −61 and 0 are metals.", "In its magnetic order, a distortion strains the crystal by up to 0.8%, which is averaged out in the structure that is given."]}}